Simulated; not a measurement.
{"formula": "NiSnF6", "space_group": "R-3", "property": "relaxed structure and formation energy", "method": {"name": "r²SCAN+U (U = 2.4 eV on Ni)", "program": "dft", "known_error": "On oxides and halides with a U in our tests, it missed measured formation enthalpies by 0.03 eV per atom and volumes by 1% on average. Its competing phases and elements may have used one too. Put on one zero, their energies agreed within 0.13 meV per atom in nine of ten, but about one magnetic run in fifty ended in another state."}, "notes": ["A learned potential took the relaxation's first steps, and DFT finished it. No distortion of lower symmetry was looked for, except any that an order of spins or orbitals brings, so the crystal may be unstable against one.", "The values with spin–orbit coupling rest on a further run, with no atom moved and the spins started along c. All the others leave it out.", "The hull is built from a list of measured and predicted phases of these elements, in the same method. Most of those were relaxed by a learned potential and then loosely by DFT, which in a few left the potential's cell as it was.", "The energies of the metals with a U, and of O₂, F₂ and Cl₂, each have a shift that is fitted to measured formation enthalpies.", "In our tests on fluorides of Cr and Co, the method favoured the metal's higher valence by about 0.2 eV per metal atom, which bears on the energy above the hull.", "The formation energy is relative to Ni's fitted energy, grey Sn and F₂'s fitted energy.", "Our list of phases has no other structure of this formula, so none was compared.", "Its gap is called direct or indirect in the zone of the magnetic cell, which is twice as large as the crystal's primitive cell and folds its bands.", "In our tests on five chlorides and bromides, the gap in r²SCAN with a U was up to 1.5 eV too narrow. We have tested no fluoride, whose gap may be several eV too narrow.", "r²SCAN+U can choose the wrong magnetic order, or give one to a crystal that really has none."], "structure": {"cell": {"a": 5.087, "c": 13.856}, "sites": [["Ni", "3a", 0, 0, 0], ["Sn", "3b", 0, 0, 0.5], ["F", "18f", 0.0021, 0.3675, 0.2492]], "relaxed_in": "r²SCAN+U (U = 2.4 eV on Ni)", "before_relaxation": {"source": "a calculated one from the Materials Project", "space_group": "R-3", "cell": {"a": 5.059, "c": 13.877}, "sites": [["Ni", "3a", 0, 0, 0], ["Sn", "3b", 0, 0, 0.5], ["F", "18f", 0.0001, 0.3633, 0.2494]]}}, "values": {"formation_energy_eV_per_atom": -2.587, "energy_above_hull_meV_per_atom": 0, "band_gap_eV": 4.49, "gap_is_direct": false, "least_direct_gap_eV": 4.53, "density_g_per_cm3": 4.67, "volume_Å3_per_atom": 12.94, "magnetic_order": "antiferromagnetic", "kind_of_order_is_decided_in_this_method": true, "net_moment_μB_per_formula_unit": 0.0, "formation_energy_with_spin_orbit_eV_per_atom": -2.583, "band_gap_with_spin_orbit_eV": 4.48, "dimensions_of_bonding": 3, "is_polar": false, "nearest_neighbours_Å": {"Sn–F": 1.97, "Ni–F": 2.0}, "neighbours": {"Ni": "6 F at 2.00 Å [NiF₆ octahedron]", "Sn": "6 F at 1.97 Å [SnF₆ octahedron]", "F": "1 Sn at 1.97 Å and 1 Ni at 2.00 Å (Sn–F–Ni 140°)"}, "shortest_distances_of_other_pairs_Å": {"Ni–Sn": 3.74}, "lowest_mixture_of_other_formulas": [{"formula": "SnF4", "space_group": "I4/mmm", "share_of_atoms": 0.625, "formation_energy_eV_per_atom": -2.639, "structure_is_from": "the Materials Project"}, {"formula": "NiF2", "space_group": "P4_2/mnm", "share_of_atoms": 0.375, "formation_energy_eV_per_atom": -2.309, "structure_is_from": "the Materials Project"}], "energy_above_that_mixture_meV_per_atom": -72}, "measured": ["Measured: volume 13.18 Å³/atom (diffraction)."], "notes_on_the_results": {"notes": ["Through its 6 F, Ni shares corners with 6 Sn. Through its 6 F, Sn shares corners with 6 Ni.", "The relaxed crystal is itself among the listed phases, one from the Materials Project, and the Materials Project or the COD lists a sample in its space group.", "Occupations of the d shells' natural orbitals, out of 1 for each spin, with U = 2.4 eV on Ni: Ni, majority 1.00 × 3, 0.99 × 2 and minority 1.00 × 3, 0.09 × 2."]}, "run_times": {"relaxation_and_ground_state": ["r²SCAN+U single point, 8 runs: from 6 s (8 atoms, 98 k-points, light settings) to 21 s (8 atoms, 8×8×8 k-mesh, spin-polarised) on 4 vCPUs (AMD EPYC), summing to 81 s.", "r²SCAN+U single point, 3 runs (16 atoms, spin-polarised): from 6 s (64 k-points, light settings) to 11 s (256 k-points) on 16 vCPUs (AMD EPYC), summing to 24 s.", "r²SCAN+U relaxation (8 atoms, 98 k-points, spin-polarised, 8 steps): 17 s on 4 vCPUs (AMD EPYC).", "r²SCAN+U single point with band energies, 2 runs (16 atoms, 256 k-points, spin-polarised): 9 s (bands at 10 k-points) and 15 s (bands at 46 k-points) on 16 vCPUs (AMD EPYC).", "r²SCAN+U single point with band energies (16 atoms, 32 k-points, bands at 10 k-points, spin-polarised): 18 s on 4 vCPUs (AMD EPYC).", "r²SCAN+U+SOC single point with band energies (16 atoms, 32 k-points, bands at 10 k-points): 34 s on 16 vCPUs (AMD EPYC).", "Together these used 30 vCPU-minutes."]}}